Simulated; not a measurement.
{"formula": "FeUCl6", "space_group": "C2/m", "property": "electric field gradients and quadrupole couplings", "method": {"name": "r²SCAN+U+rVV10 (U = 2.5 eV on Fe)", "program": "dft", "known_error": "In our tests on 74 crystals, none a known magnet or with a U, 83 quadrupole couplings lay typically 10% from the measured ones, but small ones can be far off, and in four salts with nearly degenerate d orbitals Fe's Mössbauer splittings were mostly 1.6 to 3 times too large."}, "notes": ["The gradients are for atoms at rest. Vzz is the tensor's principal value of largest size. A coupling is the size of eQVzz/h, for the isotope's tabulated quadrupole moment Q (Stone, IAEA, INDC(NDS)-0833, 2021). A site's number counts its element's sites in the structure's order.", "Spin–orbit coupling is left out, which can move the gradients at and beside U. In our tests it moved some heavy elements' by next to nothing, and Bi's in Bi₂Se₃ by over half.", "The gradients are those of the magnetic state, whose order, uneven filling of the orbitals or slight distortion can give a site a gradient or an asymmetry that the structure's symmetry forbids. Where it makes a site's atoms differ, the largest is given. An NQR line leaves out the hyperfine field of that order, which would split it.", "The remaining notes are on the crystal's structure and ground state.", "A partly filled 5f shell has several states in r²SCAN, and a calculation can end in one that is up to 0.1 eV per atom above the lowest, with another gap and another ranking of the magnetic orders. In our tests against measurement, r²SCAN bound uranium's fluorides and chlorides too strongly, by 0.06 to 0.24 eV per atom, and most at its highest valences.", "The ground state's moments on uranium are the spins alone, without the orbital moments that spin–orbit coupling brings. The real moments on uranium, and their order, may be quite different, or they may vanish.", "r²SCAN puts the filled 5f levels of uranium too high and the empty ones too low, so the real gap may be much wider than r²SCAN's, as it was by 1.5 to 2 eV in our tests of three dioxides.", "r²SCAN+U+rVV10 can choose the wrong magnetic order, or give one to a crystal that really has none."], "caution": "The crystal's structure or ground state is in some doubt; see the notes after the results.", "values": {"sites": {"Fe": {"Vzz_1e21_V_per_m2": 19.5, "asymmetry": 0.15}, "U": {"Vzz_1e21_V_per_m2": null}, "Cl1": {"Vzz_1e21_V_per_m2": 10.8, "asymmetry": 0.05, "Vzz_axis": "along its bonds to Fe and U", "isotope": "35Cl", "quadrupole_coupling_size_MHz": 21.3, "highest_NQR_line_MHz": 10.7}, "Cl2": {"Vzz_1e21_V_per_m2": -5.67, "asymmetry": 0.58, "Vzz_axis": "at 88° to its shortest bond (to Fe)", "isotope": "35Cl", "quadrupole_coupling_size_MHz": 11.2, "highest_NQR_line_MHz": 5.91}}}, "structure": {"cell": {"a": 6.29, "b": 11.017, "c": 6.304, "beta": 108.02}, "sites": [["Fe", "2a", 0, 0, 0], ["U", "2d", 0, 0.5, 0.5], ["Cl", "4i", 0.2412, 0, 0.7614], ["Cl", "8j", 0.2383, 0.1609, 0.2406]], "relaxed_in": "r²SCAN+U+rVV10 (U = 2.5 eV on Fe)", "starting_structure": "a calculated one from the Alexandria database"}, "ground_state": {"method": "r²SCAN+U+rVV10", "program": "dft", "energy_above_hull_meV_per_atom": 56, "magnetic_order": "ferrimagnetic", "kind_of_order_is_decided_in_this_method": false}, "notes_on_the_results": {"notes": ["In 10²¹ V/m², Vzz comes out as −9.44 (asymmetry 0.77) at U. That isn't given as a value, since the f shell may be partly filled, and this calculation can't be relied on for which of its orbitals are filled.", "By Löwdin's projections, Cl1's p orbital along the axis of Vzz holds 1.72 electrons, and the two across it 1.88 each on average; Cl2's p orbital along the axis of Vzz holds 1.85 electrons, and the two across it 1.76 each on average. These counts move charge from anions to cations, so they compare only between sites with like neighbours, and to about 0.03 electron. In our tests an imbalance of under 0.2 electron followed the gradient poorly.", "The remaining notes are on the crystal's structure and ground state.", "The magnetic order is undecided, since the lowest states are too close to rank with confidence.", "The electrons with a U may settle in several states, and this is the lowest that a search found in this cell."]}, "run_times": {"this_property": ["r²SCAN+U+rVV10 single point with electric field gradients (8 atoms, 200 k-points, spin-polarised): 1.9 min on 16 vCPUs (Intel Xeon).", "r²SCAN+U+rVV10 single point (8 atoms, 200 k-points, spin-polarised): 1.8 min on 16 vCPUs (Intel Xeon).", "Together these used 59 vCPU-minutes."]}}